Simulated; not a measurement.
{"formula": "Ba2YInSe5", "space_group": "Cmc2_1", "property": "relaxed structure and ground state", "method": {"name": "r²SCAN+D3", "program": "dft", "in_general": "The crystal is relaxed with density functional theory in a plane-wave PAW code, using r²SCAN+D3, with spin. That is r²SCAN, a meta-GGA functional, with the D3(BJ) correction for dispersion forces. DFT starts from a learned potential's guess (PET-MAD or PET-OMat) where that lies near the starting structure, and from the starting structure too where the guess goes far. A few collinear magnetic orders are tried wherever a moment survives, and the relaxation keeps the starting symmetry unless such an order lowers it. All this is at 0 K, for perfectly ordered crystals, without zero-point energy, spin–orbit coupling or a Hubbard U. D3 adds an attraction between pairs of atoms, whose strength goes by their elements and their numbers of neighbours. It is used with Becke–Johnson damping and without its three-body term. D4 has one, but its pair terms differ too, since they depend on charges and have other fitted numbers. In the binding between layers, chains or molecules, that difference outweighed the triples in about half of 38 crystals that we compared. For some elements the pairs' strength can change abruptly with the number of neighbours, which put steps of up to 75 meV per atom in the energies of their measured crystals as we scaled the cells. Such steps turned up with Cr, Mn, Fe, Co, Ni, Ge, Mo, Tc, Ru, Pd, In, Sn, W, Re, Tl and Pb, though seldom with some of them."}, "notes": ["The dispersion term of r²SCAN+D3 can change abruptly with an atom's number of neighbours. As we scaled measured crystals' cells, this put steps of up to 5 meV per atom in the energies of some with In. We didn't check this crystal or its elements' references for such a step. One could make its cell and energy wrong."], "structure": {"cell": {"a": 4.267, "b": 18.824, "c": 13.332}, "sites": [["Ba", "4a", 0, 0.1172, 0], ["Ba", "4a", 0, 0.1325, 0.3675], ["Y", "4a", 0, 0.2107, 0.6634], ["In", "4a", 0, 0.4478, 0.2449], ["Se", "4a", 0, 0.05, 0.6316], ["Se", "4a", 0, 0.2909, 0.0234], ["Se", "4a", 0, 0.3128, 0.3121], ["Se", "4a", 0, 0.3566, 0.681], ["Se", "4a", 0, 0.4949, 0.9158]], "relaxed_in": "r²SCAN+D3", "starting_structure": "a measured one from the Crystallography Open Database", "before_relaxation": {"space_group": "Cmc2_1", "cell": {"a": 4.252, "b": 18.74, "c": 13.271}, "sites": [["Ba", "4a", 0, 0.1171, 0], ["Ba", "4a", 0, 0.1325, 0.3682], ["Y", "4a", 0, 0.211, 0.6635], ["In", "4a", 0, 0.4481, 0.2447], ["Se", "4a", 0, 0.0502, 0.6319], ["Se", "4a", 0, 0.291, 0.0235], ["Se", "4a", 0, 0.313, 0.3119], ["Se", "4a", 0, 0.357, 0.6816], ["Se", "4a", 0, 0.4951, 0.9156]]}}, "values": {"volume_Å3_per_atom": 29.75, "density_g_per_cm3": 5.42, "formation_energy_eV_per_atom": -1.948, "band_gap_eV": 1.62, "least_direct_gap_eV": 1.62, "magnetic_order": "none"}, "measured": ["Measured at 153 K: a = 4.252 Å, b = 18.740 Å and c = 13.271 Å (Yin et al., Inorganic Chemistry, 2012; COD 4329518). The relaxed volume is 1.3% larger. In the measured cell, the relaxed fractional coordinates put every atom within 0.01 Å of its measured place."], "notes_on_the_results": {"notes": ["Relaxed Ba₂YInSe₅: space group Cmc2_1, 18 atoms in the primitive cell, 29.75 Å³ per atom, 5.42 g/cm³", "Neighbours: Ba1 and Ba2 have 8 Se at 3.26 to 3.85 Å. Y has 6 Se at 2.76 to 3.05 Å [YSe₆ octahedron, uneven bonds, angles 84 to 98°]. In has 4 Se (1 at 2.52, 2 at 2.61 and 1 at 2.69 Å) [InSe₄, with angles of 96, 102, 109 and 121°]. Se1 has 2 In at 2.61 Å (109° apart), 1 Y at 3.05 Å and 2 Ba at 3.60 and 3.85 Å. Se2 has 2 Y at 2.84 Å (98° apart) and 3 Ba (1 at 3.28 and 2 at 3.31 Å). Se3 has 1 In at 2.69 Å, 2 Y at 2.95 Å and 3 Ba (1 at 3.47 and 2 at 3.55 Å). Se4 has 1 Y at 2.76 Å and 4 Ba (2 at 3.26 and 2 at 3.28 Å). Se5 has 1 In at 2.52 Å and 4 Ba (2 at 3.27 and 2 at 3.33 Å). The shortest Y–In distance is 3.83 Å.", "Formation energy: −1.948 eV per atom, from bcc Ba (space group Im-3m), hcp Y (space group P6_3/mmc, ferromagnetic in r²SCAN+D3, unlike the real metal; the moments lower it by about 40 meV per atom), fcc In (space group Fm-3m, not its usual form) and trigonal Se (space group P3_121).", "Magnetism: no moments survive from a start with parallel spins.", "Band gap (r²SCAN+D3): 1.62 eV, direct, at Γ."]}, "run_times": {"this_calculation": ["r²SCAN+D3 single point, 2 runs (18 atoms): 52 s (80 k-points) and 58 s (20 k-points, spin-polarised) on 4 vCPUs (AMD EPYC).", "r²SCAN+D3 relaxation (18 atoms, 20 k-points, 8 steps): 18 s on 16 vCPUs (AMD EPYC).", "r²SCAN+D3 single point with band energies (18 atoms, 20 k-points, bands at 48 k-points): 20 s on 16 vCPUs (AMD EPYC).", "r²SCAN+D3 single point with band energies (18 atoms, 20 k-points, bands at 4 k-points): 25 s on 4 vCPUs (AMD EPYC).", "s-dftd3, D3 dispersion energies at several volumes (18 atoms): 1 s on 4 vCPUs (AMD EPYC).", "Together these used 19 vCPU-minutes."]}}